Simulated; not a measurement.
{"formula": "Si2Te", "space_group": "Cmcm", "property": "lattice thermal conductivity", "of": {"temperature_K": 300}, "method": {"name": "the phonons' Boltzmann equation with three-phonon, four-phonon and isotope scattering but none by electrons, and wave-like tunnelling between branches, on forces from r²SCAN+rVV10", "program": "The DFT code, phono3py 4.13 and FourPhonon 1.3, with our own scripts for the force constants", "known_error": "In our test of r²SCAN+rVV10 near 300 K on 14 crystals of layers or chains, and none of molecules, it was typically a factor of 1.4 from the measured value, and mostly too high. None of those was a metal or a magnet, or held hydrogen."}, "notes": ["The conductivity is a mean over directions, for the perfect lattice as it is at 0 K, whether or not that survives to this temperature.", "The force constants were fitted to the forces in 156 randomly displaced supercells, without the long-range forces of Born charges, which need a gap.", "Across weak bonds the value is the least sure: in three layered crystals, other random supercells moved it by 11 to 24%, and the ratio of the best direction to the worst by up to 37%.", "The strongest bonds set the cubic forces' share, which says little of a loosely held atom.", "The carriers' medians are weighted by the heat that each mode carries, and that of the free path needn't be the product of the other two. These medians follow whichever modes still carry the heat, so more scattering can raise them.", "The carriers' speed along a direction is only its part that way, and the figures that name no direction are of the mean.", "Branches are counted from the lowest at each wavevector.", "The phonons' mesh has 1,938 wavevectors, and a listed mode's share of the heat is that of all its equivalent wavevectors together. The modes nearest Γ also stand for the longer waves that the mesh misses, so their shares, and those of the lowest frequencies, depend on the mesh.", "The grains' walls are taken to scatter every phonon. The values by axis within one grain have the bulk crystal's tunnelling.", "The heat capacity and the diffusivity too are the vibrations' alone.", "The supercells' electrons are smeared by 0.2 eV, which weakens any anomaly that comes from the Fermi surface.", "Wavevectors q are in the reciprocal axes of the conventional cell. After ≡ comes the shortest equivalent one.", "The values leave out spin–orbit coupling."], "caution": "Some of these results are doubtful; see the notes after them.", "structure": {"cell": {"a": 3.975, "b": 20.417, "c": 3.83}, "sites": [["Si", "4c", 0, 0.0336, 0.25], ["Si", "4c", 0, 0.5973, 0.25], ["Te", "4c", 0, 0.322, 0.25]], "relaxed_in": "r²SCAN+rVV10", "starting_structure": "a calculated one from the Alexandria database"}, "values": {"conductivity_W_per_m_K": 14, "conductivity_by_axis_W_per_m_K": {"a": 25, "b": 1.3, "c": 16}, "isotopically_pure_conductivity_W_per_m_K": 15, "conductivity_in_100_nm_grains_W_per_m_K": 9.5, "conductivity_by_axis_within_one_100_nm_grain_W_per_m_K": {"a": 17, "b": 0.66, "c": 11}, "frequency_below_which_heat_is_carried_in_100_nm_grains_cm-1": {"50%": 82, "90%": 221}, "percent_of_heat_by_the_lowest_three_branches_in_100_nm_grains": 39, "lattice_thermal_diffusivity_mm2_per_s": 10, "isochoric_heat_capacity_MJ_per_m3_K": 1.38, "heat_carriers": {"median_free_path_nm": 35, "median_speed_km_per_s": 2.4, "median_lifetime_ps": 14, "percent_of_heat_capacity_that_carries_half_the_heat": 8.9}, "heat_carriers_along_the_best_direction": {"median_speed_km_per_s": 2.4, "median_lifetime_ps": 8.9, "percent_of_heat_capacity_that_carries_half_the_heat": 5.5}, "heat_carriers_along_the_worst_direction": {"median_speed_km_per_s": 1.1, "median_lifetime_ps": 40, "percent_of_heat_capacity_that_carries_half_the_heat": 0.18}, "frequency_below_which_heat_is_carried_cm-1": {"50%": 73, "90%": 194}, "percent_of_heat_by_frequency_cm-1": {"0 to 50": 27, "50 to 100": 38, "100 to 150": 14, "150 to 200": 11, "200 to 250": 4, "250 to 300": 2, "over 300": 4}, "percent_of_heat_by_branch": {"1": 15, "2": 18, "3": 14, "4": 9, "5": 7, "6": 4, "7 to 18": 33}, "modes_that_carry_the_most_heat": [{"branch": 3, "at": "q = (1/17, 0, 1/19)", "equivalent_wavevectors": 4, "frequency_cm-1": 29, "speed_km_per_s": 4.4, "lifetime_ps": 72, "percent_of_heat": 1.1}, {"branch": 3, "at": "q = (0, 0, 1/19)", "equivalent_wavevectors": 2, "frequency_cm-1": 26, "speed_km_per_s": 5.5, "lifetime_ps": 86, "percent_of_heat": 1.0}, {"branch": 2, "at": "q = (1/17, 0, 0)", "equivalent_wavevectors": 2, "frequency_cm-1": 10, "speed_km_per_s": 2.1, "lifetime_ps": 480, "percent_of_heat": 0.9}, {"branch": 2, "at": "q = (1/17, 1/3, 1/19)", "equivalent_wavevectors": 8, "frequency_cm-1": 25, "speed_km_per_s": 2.9, "lifetime_ps": 68, "percent_of_heat": 0.8}, {"branch": 1, "at": "q = (0, 0, 1/19)", "equivalent_wavevectors": 2, "frequency_cm-1": 10, "speed_km_per_s": 2.0, "lifetime_ps": 500, "percent_of_heat": 0.8}, {"branch": 2, "at": "q = (2/17, 0, 1/19)", "equivalent_wavevectors": 4, "frequency_cm-1": 31, "speed_km_per_s": 3.7, "lifetime_ps": 93, "percent_of_heat": 0.8}, {"branch": 3, "at": "q = (1/17, 1/3, 1/19)", "equivalent_wavevectors": 8, "frequency_cm-1": 33, "speed_km_per_s": 4.1, "lifetime_ps": 32, "percent_of_heat": 0.8}, {"branch": 2, "at": "q = (1/17, 0, 1/19)", "equivalent_wavevectors": 4, "frequency_cm-1": 23, "speed_km_per_s": 3.0, "lifetime_ps": 97, "percent_of_heat": 0.6}], "heat_capacity_weighted_anharmonic_linewidth_percent_of_frequency": 0.76, "cubic_forces_at_classical_thermal_displacements_percent_of_harmonic": 16, "four_phonon_percent_of_heat_carrying_phonons_scattering": 12, "tunnelling_percent_of_conductivity": 0}, "ground_state": {"method": "r²SCAN+rVV10", "program": "dft", "energy_above_hull_meV_per_atom": 53, "magnetic_order": "none"}, "notes_on_the_results": {"notes": ["In r²SCAN+rVV10 the crystal has no gap, or one of under 0.1 eV. Heat that electrons carry, which is most of a good metal's, is left out, and so is their scattering of phonons. In our test, InAs, InSb and black phosphorus, whose calculated gaps are under 0.1 eV, came within 13% of their measured conductivities. Cu, TiC and θ-TaN came within 15% of the lattice's part in published calculations that have that scattering, but W was 4 times as high. Al was about 2 to 3.5 times as high as published even without it. TiN, HfN, TaC and NbC, which were checked for their high values, were 4 to 9 times as high as published lattice parts.", "The conductivity would be 26% higher without four-phonon scattering, and 21% lower in the relaxation-time approximation. The rise without four-phonon scattering is more than those collisions' share suggests, partly since it rests on modes with little other scattering, which are sampled coarsely.", "Our own correction for the longest sound waves, which phono3py's mesh samples poorly, gives 4% of the conductivity.", "By the fitted force constants, the lowest optical mode at Γ is 43 cm⁻¹, moving the atoms mostly along a, with 99% of its kinetic energy on Te; and the lowest mode of the waves that double the cell, at q = (1, 0, 1/2) ≡ (0, 1, 1/2), is 18 cm⁻¹, moving the atoms mostly along a, with 98% of its kinetic energy on Te. Under 40 cm⁻¹ the fit can be off by tens of cm⁻¹, and can hide a weak instability. But a separate calculation by frozen waves gave 8 cm⁻¹ for the lowest mode of the waves that double the cell. So at least one of the two calculations is off there, and the conductivity may be too.", "In its harmonic spectrum, by frozen waves, a mode at Γ or on the zone's boundary is too soft, beside the calculation's noise, to be sure of its frequency or that it's real."]}, "run_times": {"this_property": ["Drawing of randomly displaced supercells: 1 s on 4 vCPUs (AMD EPYC).", "r²SCAN+rVV10 single point, 160 runs: from 7 s (18 atoms, 45 k-points) to 32 s (30 atoms, 42 k-points) on 16 vCPUs (AMD EPYC), summing to 38 min.", "phono3py and FourPhonon, phonon Boltzmann transport with three-phonon scattering and randomly sampled four-phonon processes, after a fit of force constants to given forces (6 atoms, 1,938 three-phonon q-points): 4.5 min on 16 vCPUs (AMD EPYC).", "Together these used 11 vCPU-hours."]}}